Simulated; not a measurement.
{"formula": "La4Au3Ge", "space_group": "Pmm2", "property": "relaxed structure and formation energy", "method": {"name": "r²SCAN", "program": "our DFT code", "known_error": "On alloys and other crystals with few anions or none in our tests, it missed measured formation enthalpies by 0.05 eV per atom and volumes by 1.5% on average. Its competing phases and elements may have used any of our builds. Put on one zero, their energies agreed within 0.13 meV per atom in nine of ten, but about one magnetic run in fifty ended in another state."}, "notes": ["A learned potential took the relaxation's first steps, and DFT finished it. No distortion of lower symmetry was looked for, except any that an order of spins or orbitals brings, so the crystal may be unstable against one.", "The values with spin–orbit coupling rest on a further run, with no atom moved and the spins started along c. All the others leave it out. In our tests on six compounds, our DFT code and VASP differed by 0.01 eV per atom on average in the coupling's effect on the formation energy.", "The hull is built from a list of measured and predicted phases of these elements, in the same method. Most of those were relaxed by a learned potential and then loosely by DFT, which in a few left the potential's cell as it was.", "In our tests the cohesive energies of 22 transition metals missed by 0.4 eV per atom on average, and a compound carries its elements' errors in proportion.", "The states at the Fermi level are averaged over about 0.1 eV.", "A label such as La1 counts that element's sites, in the structure's order.", "The formation energy is relative to double hcp La, fcc Au and diamond Ge.", "Our list of phases has no other structure of this formula, so none was compared."], "caution": "Some of these results are doubtful; see the notes after them.", "structure": {"cell": {"a": 4.183, "b": 4.658, "c": 11.426}, "sites": [["La", "1a", 0, 0, 0], ["La", "1b", 0, 0.5, 0.2678], ["La", "1c", 0.5, 0, 0.5019], ["La", "1d", 0.5, 0.5, 0.7777], ["Au", "1a", 0, 0, 0.72], ["Au", "1b", 0, 0.5, 0.5491], ["Au", "1c", 0.5, 0, 0.222], ["Ge", "1d", 0.5, 0.5, 0.0519]], "relaxed_in": "r²SCAN", "before_relaxation": {"source": "a calculated one from the Alexandria database", "space_group": "Pmm2", "cell": {"a": 4.176, "b": 4.7, "c": 11.434}, "sites": [["La", "1a", 0, 0, 0], ["La", "1b", 0, 0.5, 0.2678], ["La", "1c", 0.5, 0, 0.5003], ["La", "1d", 0.5, 0.5, 0.7787], ["Au", "1a", 0, 0, 0.7186], ["Au", "1b", 0, 0.5, 0.5477], ["Au", "1c", 0.5, 0, 0.2215], ["Ge", "1d", 0.5, 0.5, 0.0492]]}}, "values": {"formation_energy_eV_per_atom": -0.891, "energy_above_hull_meV_per_atom": 32, "cohesive_energy_eV_per_atom": 4.62, "band_gap_eV": 0.0, "states_at_fermi_level_per_eV_per_atom": 0.77, "unenhanced_sommerfeld_coefficient_mJ_per_K2_per_mol_of_atoms": 1.8, "density_g_per_cm3": 9.09, "volume_Å3_per_atom": 27.83, "magnetic_order": "ferromagnetic", "kind_of_order_is_decided_in_this_method": false, "net_moment_μB_per_formula_unit": 0.29, "formation_energy_with_spin_orbit_eV_per_atom": -0.913, "band_gap_with_spin_orbit_eV": 0.0, "dimensions_of_bonding": 3, "is_polar": true, "nearest_neighbours_Å": {"Au–Ge": 3.03, "Au–Au": 3.04, "La–Ge": 3.13, "La–Au": 3.17}, "neighbours": {"La1": "4 Ge at 3.19 Å, 3 Au (1 at 3.20 and 2 at 3.29 Å) and 6 La (2 at 3.85 and 4 at 4.03 Å)", "La2": "5 Au (4 at 3.17 and 1 at 3.21 Å), 2 Ge at 3.23 Å and 2 La at 3.85 Å", "La3": "7 Au (4 at 3.18, 1 at 3.20 and 2 at 3.25 Å) and 2 La at 3.92 Å", "La4": "1 Ge at 3.13 Å, 6 Au (4 at 3.20 and 2 at 3.35 Å) and 6 La (2 at 3.92 and 4 at 4.03 Å)", "Au1 and Au2": "2 Au at 3.04 Å and 7 La at 3.18 to 3.35 Å", "Au3": "2 Ge at 3.03 Å and 7 La (4 at 3.17, 1 at 3.20 and 2 at 3.29 Å)", "Ge": "2 Au at 3.03 Å and 7 La (1 at 3.13, 4 at 3.19 and 2 at 3.23 Å)"}, "lowest_mixture_of_other_formulas": [{"formula": "LaAu", "space_group": "Cmcm", "share_of_atoms": 0.688, "formation_energy_eV_per_atom": -0.9, "structure_is_from": "the Materials Project"}, {"formula": "La4Ge3", "space_group": "I-43d", "share_of_atoms": 0.219, "formation_energy_eV_per_atom": -0.974, "structure_is_by_analogy": true}, {"formula": "LaAuGe", "space_group": "P6_3mc", "share_of_atoms": 0.094, "formation_energy_eV_per_atom": -0.977, "structure_is_from": "the Materials Project"}], "energy_above_that_mixture_meV_per_atom": 32}, "notes_on_the_results": {"notes": ["The relaxed crystal is itself among the listed phases, one from Alexandria.", "The magnetic order is undecided, since the lowest states are too close to rank with confidence. DFT often gives a metal weak moments that the real one lacks, so this one's may not be real.", "Its states at the Fermi level have no value with spin–orbit coupling, since the ground state and the further runs with it and without it don't all have the same net moment, which may or may not be the coupling's doing.", "The moments vanish in a run with spin–orbit coupling, so the magnetic order that is given may exist only without it."]}, "run_times": {"relaxation_and_ground_state": ["The learned potential PET-MAD, first guess at the structure, which DFT may not use (8 atoms): 14 s on 4 vCPUs (AMD EPYC).", "Our DFT code, r²SCAN single point, 9 runs (8 atoms): from 22 s (168 k-points, light settings) to 78 s (180 k-points, spin-polarised, light settings) on 4 vCPUs (AMD EPYC), summing to 7.8 min.", "Our DFT code, r²SCAN single point, 5 runs (spin-polarised): from 34 s (16 atoms, 96 k-points, light settings) to 46 s (16 atoms, 90 k-points, light settings) on 16 vCPUs (AMD EPYC), summing to 3.4 min.", "Our DFT code, r²SCAN relaxation (8 atoms, 160 k-points, spin-polarised, 6 steps): 47 s on 16 vCPUs (AMD EPYC).", "Our DFT code, r²SCAN single point with band energies (8 atoms, 432 k-points, bands at 186 k-points, spin-polarised): 69 s on 16 vCPUs (AMD EPYC).", "Our DFT code, r²SCAN single point with density of states, 2 runs (8 atoms, 96 k-points, 768-point k-mesh for the density of states, spin-polarised): 29 to 49 s each on 16 vCPUs (AMD EPYC).", "Our DFT code, r²SCAN+SOC single point with density of states (8 atoms, 96 k-points, 768-point k-mesh for the density of states): 1.7 min on 16 vCPUs (AMD EPYC).", "Together these used 2.7 vCPU-hours."]}}